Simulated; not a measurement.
{"formula": "Eu", "space_group": "Cmme", "property": "relaxed structure and ground state", "method": {"name": "B3LYP", "program": "dft", "in_general": "The crystal is relaxed with density functional theory in a plane-wave PAW code, using B3LYP, a hybrid functional that was fitted to molecules, with a fifth of exact exchange, with spin. DFT starts from a learned potential's guess (PET-MAD or PET-OMat) where that lies near the starting structure, and from the starting structure too where the guess goes far. A few collinear magnetic orders are tried wherever a moment survives, and the relaxation keeps the starting symmetry unless such an order lowers it. All this is at 0 K, for perfectly ordered crystals, without zero-point energy, spin–orbit coupling, a Hubbard U or long-range dispersion forces. Here r²SCAN relaxes each crystal first and searches its magnetic orders. B3LYP then relaxes it again on a coarser k-mesh, and its energy is corrected to the usual mesh by the change that r²SCAN shows between the two. In HSE06, where we tested it, that leaves an error of about 2 meV per atom in an insulator, and up to 20 in a metal. Where both functionals give a crystal no moments and a gap of over 0.15 eV, and r²SCAN shows that the coarser mesh displaces its structure, that is corrected in the same way."}, "notes": ["Eu's 4f electrons are in the valence. Functionals often place such levels poorly, and we haven't tested B3LYP on them.", "B3LYP began from r²SCAN's result, and ran on a coarser k-mesh. Its energy is corrected to the usual mesh by the change that r²SCAN shows between the two, which in a metal leaves it uncertain by 5 to 20 meV per atom."], "structure": {"cell": {"a": 4.809, "b": 6.498, "c": 6.421}, "sites": [["Eu", "4g", 0, 0.25, 0.2434]], "relaxed_in": "B3LYP", "starting_structure": "a measured one from the Crystallography Open Database", "before_relaxation": {"space_group": "Im-3m", "cell": {"a": 4.551}, "sites": [["Eu", "2a", 0, 0, 0]]}}, "values": {"volume_Å3_per_atom": 50.16, "density_g_per_cm3": 5.03, "formation_energy_eV_per_atom": 0.0, "band_gap_eV": 0.0, "magnetic_order": "antiferromagnetic", "net_spin_moment_μB_per_formula_unit": 0.0, "largest_atomic_spin_moment_μB": 7.19}, "measured": ["Measured at 5 K, in space group Im-3m: a = 4.551 Å (Wyckoff, Crystal Structures, volume 1, 1963; COD 9008534). The relaxed volume is 6.4% larger. The relaxed crystal is less symmetric than the measured one: its cell's shape differs by strains of up to 3.4%, and its atoms are displaced by up to 0.04 Å. The measured crystal has half as many atoms in its primitive cell."], "notes_on_the_results": {"notes": ["Relaxed Eu: space group Cmme, 2 atoms in the primitive cell, 50.16 Å³ per atom, 5.03 g/cm³", "The crystal began in space group Im-3m with 1 atom in the primitive cell, and lost some of that symmetry.", "Neighbours: Eu has 12 Eu at 3.94 to 4.63 Å.", "Formation energy: 0.000 eV per atom, from distorted bcc Eu (space group Cmme, antiferromagnetic in the lowest state that our search found in B3LYP).", "Magnetism: antiferromagnetic, with no net moment. Spins are parallel out to 4.04 Å, and opposed in all of the Eu–Eu pairs at 4.08 Å and in none at 4.51 Å. The spins form (001) layers 3.1 to 3.3 Å apart, two up and two down. The moments within atomic spheres, whose radii are about 0.4 of each atom's shortest bond and so grow with it, are Eu ±7.19 μB. r²SCAN searched the magnetic orders from five collinear starts, and its best with opposed spins was then relaxed in B3LYP, as were parallel spins. In B3LYP it lies 26 meV per Eu below them, give or take 20 on these k-meshes. In r²SCAN itself, the best order with opposed spins lies 56 meV per Eu below parallel spins.", "r²SCAN had relaxed the crystal to 43.26 Å³ per atom.", "Band gap (B3LYP): none, so it is a metal."]}, "run_times": {"this_calculation": ["The learned potential PET-OMat, first guess at the structure, which DFT may not use (1 atom): 11 s on 4 vCPUs (AMD EPYC).", "r²SCAN single point, 12 runs (spin-polarised): from 4 s (1 atom, 6×6×6 k-mesh) to 56 s (4 atoms, 432 k-points, light settings) on 4 vCPUs, summing to 4.5 min.", "r²SCAN single point (4 atoms, 1,176 k-points, spin-polarised): 66 s on 16 vCPUs (Intel Xeon).", "r²SCAN relaxation, 2 runs (1 atom, spin-polarised): 38 s (17×17×17 k-mesh, 4 steps) and 52 s (13×13×13 k-mesh, 7 steps) on 4 vCPUs (Intel Xeon).", "r²SCAN relaxation, 5 runs (spin-polarised): from 15 s (2 atoms, 960 k-points, 4 steps) to 79 s (4 atoms, 1,440 k-points, 6 steps) on 16 vCPUs, summing to 4.5 min.", "B3LYP single point, 2 runs (4 atoms, 432 k-points, spin-polarised): 5.1 to 7.5 min each on 32 vCPUs (AMD EPYC).", "B3LYP single point, 2 runs (1 atom, 12×12×12 k-mesh, spin-polarised): 63 to 82 s each on 16 vCPUs (AMD EPYC).", "PBEsol+U single point, 4 runs (spin-polarised): from 1 s (1 atom, 4×4×4 k-mesh) to 4 s (4 atoms, 16 k-points) on 4 vCPUs (AMD EPYC), summing to 10 s.", "PBEsol+U search for the lowest filling of the orbitals, 2 runs (spin-polarised, light settings): 2 s (1 atom, 4×4×4 k-mesh) and 6 s (4 atoms, 16 k-points) on 4 vCPUs (AMD EPYC).", "B3LYP relaxation (4 atoms, 432 k-points, spin-polarised, 14 steps): 66 min on 32 vCPUs (AMD EPYC).", "B3LYP relaxation, 2 runs (spin-polarised, 7 steps): 6.1 min (1 atom, 12×12×12 k-mesh) and 13 min (4 atoms, 128 k-points) on 16 vCPUs (AMD EPYC).", "Together these used 49 vCPU-hours."]}}